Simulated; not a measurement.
{"what": "the O 1s and Hf 4f XPS lines at a defect", "defect": "interstitial H", "place": "4.7 Å into the monoclinic HfO₂ from interface 1, monoclinic HfO₂(001) under amorphous SiO₂", "stack": "monoclinic HfO₂(001) on amorphous SiO₂", "series": ["XPS lines: interstitial H in a stack of monoclinic HfO₂(001) on amorphous SiO₂, by its depth at interface 1, monoclinic HfO₂(001) under amorphous SiO₂"], "model": "The clean cell has 267 atoms and is 11.5 × 11.6 Å in the plane. It repeats 13 Å of monoclinic HfO₂ and 14 Å of amorphous SiO₂, with no vacuum. The periodic stack has 13 Å of monoclinic HfO₂(001), at its own lattice, and 14 Å of amorphous SiO₂, with two abrupt interfaces and no hydrogen. The glass was melted and quenched between the crystal's faces, with springs to keep the crystal whole, on the learned potential NEP89, and then annealed on the learned potential PET-MAD, while a restraint kept the layers from polarising along the normal. This one was chosen from 8 that r²SCAN relaxed, by their energies, gaps, built-in fields and odd coordinations. r²SCAN aged it by keeping whichever of 377 local disturbances lowered it, and relaxed its atoms and its period. It is one model of many possible local structures.", "method": "XPS binding energies by ΔSCF in VASP 6.6.1, with plane waves to 420 eV and PAW potentials, in the screened hybrid HSE06, the meta-GGA r²SCAN and the GGA PBEsol, each self-consistent. A binding energy is the total energy with one core electron taken from one atom, less the ground state's, with the atoms held. The valence electrons relax about the hole. The hole is spherical and has no spin, and the other core electrons are frozen, so there are no multiplets, spin–orbit splittings, satellites or widths. The structures were relaxed beforehand in our DFT code's HSE06. The runs have the one k-point (¼, ¼, ¼). The electron leaves the cell, and the hole's periodic images are removed by this study's own solution of Komsa and Pasquarello's model, with the layers' calculated optical permittivities. That leaves a lone hole at its nearest interface, with the thick layer on each side going on for ever, and with any layer of under 8.5 Å between them as it is. No layer has free carriers. The defect has the lowest form that a search found near its site, from starts that were built by rule or proposed by learned potentials. It's named as it was built, and its bonds show what it became. Only a few of the added and near atoms have a hole. Most near ones were picked for a bond to an added atom or for the largest change of their potential in our DFT code, so they aren't typical. Each charge has the spin that a search for lower electronic states found in our DFT code, and keeps it with the hole. Of the charges that stayed at the defect, those given are up to three that HSE06 has lowest as the Fermi level crosses the gap of monoclinic HfO₂, with the one at its top, and the neutral one of a bare O vacancy. None under −4 was tried, and those over +4 only for some impurities and added protons. The defect's own images are removed by that model too, with static permittivities, and its cell is lined up with the clean stack at the far atoms. The PAW files are H, Hf_sv_GW, O and Si_GW. VASP's warning from BRMIX comes once, as a charged cell's run starts from neutral atoms' densities, and is harmless there. Where mixing didn't settle, a run went on by direct minimisation, and any error from FEXCP is that first try's.", "known_errors": "Against measurements, this study's HSE06 values (r²SCAN's at metals) were off on average by 0.32 eV (28.4%) in 55 shifts of atoms at interfaces or defects (with the right sign in 50 of the 51 of 0.3 eV or more), 0.33 eV (12.1%) in 16 shifts between layers (with the right sign in 16 of the 16 of 0.3 eV or more) and 0.42 eV (42% of a typical shift of 1 eV) in 38 lines counted from another element's or from a metal's Fermi level. Our marks are 25% with nine right signs in ten for each of the first two groups, and 0.5 eV for the third. By those, the first misses. Without GeO₂'s values, whose miss led us to change Ge's PAW file, the first group was 0.29 eV (26.6%) off, and the first misses. 49 more measured values have no calculated one. A measured peak's assignment to a bonding is itself often inferred, and some were measured on another shell, as Ga's and Ge's 3d. Of the shifts in the first two groups, O's 12 were 0.50 eV (32.1%) off. As a test of the frozen core, HSE06's shifts between gas molecules were set against all-electron ΔSCF in PySCF: O 1s was, on average over 15 shifts, 0.02 eV (1%) off; Hf 4f was, on average over 3 shifts, 0.29 eV (21%) too large. In r²SCAN, a cell of twice the area moved six shifts in three clean stacks by up to 0.04 eV (4% of a shift of 1 eV), and a 4 × 4 mesh of k-points by up to 0.01. A shift between two layers includes this model's interface dipole. Its error can only be judged from the band offsets, which have the functional's own error too. In our DFT code's HSE06 its barrier for holes from monoclinic HfO₂ into amorphous SiO₂, as a mean over its interfaces, is 0.44 eV (43%) under the median of 2 laboratories' measurements. Over this study's defects the size checks average 0.02, 0.03 and 0.07 eV at charges 0, ±1 and ±2 (about 9, 3 and 6% of the initial-state changes), though far-reaching forms have none. At ±3 and ±4, where few have one, the correction for the defect's images averages 0.4 eV (25%). No higher charge has one, so those are the least sure. ", "conventions": "A shift is positive where the binding energy is higher, and counts from a layer's mean line in the clean stack: O 1s and Hf 4f from that of the monoclinic HfO₂. A mean line is that of the layer's regular inner atoms, with their mean initial state and the mean screening of up to three of them. A shift's initial-state part is that of the core's Kohn–Sham level in the ground state, and its final-state part is the rest, which comes from how the hole is screened. Each binding energy is calculated as a difference from the same line in a gas, and put on an absolute scale by the measured O 1s at 539.9 eV in H₂O (as given in Huang, J. Chem. Theory Comput., 20, 7990, 2024). A shift uses no measured value. The valence edge of monoclinic HfO₂ is its bulk's, at the layer's middle in the clean stack, in each functional's own bands, and a crystal's includes spin–orbit coupling. Its distance from this cell's last filled level is our DFT code's, with r²SCAN's for PBEsol. A measurement from the Fermi level is higher by that level's height over the edge. An IAO charge is an atom's charge in our DFT code's intrinsic atomic orbitals, in HSE06, without the hole. Atoms keep their numbers in the clean stack. A depth counts from the plane that divides two layers, which an interface's own atoms can lie on either side of. Interface 1 is monoclinic HfO₂(001) under amorphous SiO₂. Interface 2 is monoclinic HfO₂(001) over amorphous SiO₂. Added atoms follow the last. A change is an atom's binding energy with the defect, less its own in the clean stack. Places in Å count from the defect's centre, with z across the layers. A size check is what a cell of twice the area, relaxed again, would add to a line's initial-state part, going by the potential at that atom in our DFT code's HSE06. The values don't include it.", "mean_lines_of_the_clean_stack": [{"line": "Hf 4f", "layer": "monoclinic HfO₂", "inner_atoms": 30, "of_which_a_hole_counts_in_the_mean": 3, "shift_eV": "the zero", "Hf 4f binding energy from the valence edge of monoclinic HfO₂, less that of gaseous HfF₄ from the vacuum, eV": {"HSE06": -11.63, "r²SCAN": -10.85, "PBEsol": -10.58}, "standard_deviation_of_their_initial_state_shifts_in_PBEsol_eV": 0.09, "slope_of_the_layer's_initial_state_shifts_along_z_in_PBEsol_eV_per_nm": 0.04, "part of the line that is screening by the other layers, in the continuum model, eV": 0.05}, {"line": "O 1s", "layer": "monoclinic HfO₂", "inner_atoms": 50, "of_which_a_hole_counts_in_the_mean": 3, "shift_eV": "the zero", "O 1s binding energy from the valence edge of monoclinic HfO₂, eV": {"HSE06": 527.41, "r²SCAN": 528.12, "PBEsol": 528.53}, "standard_deviation_of_their_initial_state_shifts_in_PBEsol_eV": 0.21, "slope_of_the_layer's_initial_state_shifts_along_z_in_PBEsol_eV_per_nm": 0.04, "part of the line that is screening by the other layers, in the continuum model, eV": 0.05}, {"line": "O 1s", "layer": "amorphous SiO₂", "inner_atoms": 38, "of_which_a_hole_counts_in_the_mean": 3, "shift_eV": {"HSE06": 1.82, "r²SCAN": 1.88, "PBEsol": 1.8}, "O 1s binding energy from the valence edge of monoclinic HfO₂, eV": {"HSE06": 529.23, "r²SCAN": 530.0, "PBEsol": 530.33}, "standard_deviation_of_their_initial_state_shifts_in_PBEsol_eV": 0.17, "slope_of_the_layer's_initial_state_shifts_along_z_in_PBEsol_eV_per_nm": 0.07, "part of the line that is screening by the other layers, in the continuum model, eV": -0.1}], "the_same_atoms_in_the_clean_stack": [{"atom": "O88", "place": "4.5 Å into the monoclinic HfO₂ from interface 1", "bonds_angstrom": {"Hf36": 2.037, "Hf32": 2.047, "Hf26": 2.13}, "bond_angles_degrees": [104, 113, 142], "iao_charge": -0.75, "O 1s shift, eV": {"HSE06": -0.21, "r²SCAN": -0.2, "PBEsol": -0.19}, "parts_of_PBEsol's_shift_eV": {"initial_state": -0.23, "final_state": 0.04}}, {"atom": "Hf33", "place": "4.1 Å into the monoclinic HfO₂ from interface 1", "bonds_angstrom": {"O92": 2.031, "O89": 2.05, "O52": 2.139, "O79": 2.174, "O114": 2.185, "O108": 2.188, "O70": 2.208}, "iao_charge": 1.54, "Hf 4f shift, eV": {"HSE06": -0.04, "r²SCAN": -0.03, "PBEsol": -0.03}, "parts_of_PBEsol's_shift_eV": {"initial_state": -0.06, "final_state": 0.03}}, {"atom": "O79", "place": "5.1 Å into the monoclinic HfO₂ from interface 1", "bonds_angstrom": {"Hf38": 2.122, "Hf33": 2.174, "Hf29": 2.229, "Hf23": 2.261}, "iao_charge": -0.8, "O 1s shift, eV": {"HSE06": 0.28, "r²SCAN": 0.26, "PBEsol": 0.26}, "parts_of_PBEsol's_shift_eV": {"initial_state": 0.24, "final_state": 0.02}}], "with_the_defect": [{"charge": "+1", "net_spin_moment_mu_B": 0, "Fermi levels at which our DFT code's HSE06 has it lowest of the charges that stayed at the defect, in eV over the valence edge of monoclinic HfO₂ where that layer comes nearest, in a gap of 5.68 eV": [0.0, 4.03], "place": "4.8 Å into the monoclinic HfO₂ from interface 1", "new_bonds_angstrom": {"O88–H268": 0.96}, "atoms_with_a_hole": [{"atom": "O88", "which": "bonded to the added H", "place": "4.5 Å into the monoclinic HfO₂ from interface 1", "bonds_angstrom": {"H268": 0.963, "Hf32": 2.177, "Hf36": 2.224, "Hf26": 2.278}, "iao_charge": -0.73, "O 1s shift, eV": {"HSE06": 2.33, "r²SCAN": 2.31, "PBEsol": 2.1}, "parts_of_PBEsol's_shift_eV": {"initial_state": 1.35, "final_state": 0.75}, "change_eV": {"HSE06": 2.55, "r²SCAN": 2.51, "PBEsol": 2.3}, "parts_of_PBEsol's_change_eV": {"initial_state": 1.58, "final_state": 0.72}, "size_check_eV": 0.02}, {"atom": "Hf33", "which": "3.4 Å from the defect's centre", "place": "4.1 Å into the monoclinic HfO₂ from interface 1", "bonds_angstrom": {"O89": 2.045, "O92": 2.051, "O52": 2.136, "O114": 2.176, "O79": 2.178, "O108": 2.191, "O70": 2.205}, "iao_charge": 1.54, "Hf 4f shift, eV": {"HSE06": 0.18, "r²SCAN": 0.18, "PBEsol": 0.16}, "parts_of_PBEsol's_shift_eV": {"initial_state": 0.14, "final_state": 0.02}, "change_eV": {"HSE06": 0.22, "r²SCAN": 0.21, "PBEsol": 0.19}, "parts_of_PBEsol's_change_eV": {"initial_state": 0.2, "final_state": -0.01}, "size_check_eV": 0.02}, {"atom": "O79", "which": "3.3 Å from the defect's centre", "place": "5.1 Å into the monoclinic HfO₂ from interface 1", "bonds_angstrom": {"Hf38": 2.127, "Hf33": 2.178, "Hf29": 2.232, "Hf23": 2.262}, "iao_charge": -0.81, "O 1s shift, eV": {"HSE06": 0.47, "r²SCAN": 0.44, "PBEsol": 0.42}, "parts_of_PBEsol's_shift_eV": {"initial_state": 0.43, "final_state": -0.01}, "change_eV": {"HSE06": 0.19, "r²SCAN": 0.18, "PBEsol": 0.16}, "parts_of_PBEsol's_change_eV": {"initial_state": 0.19, "final_state": -0.03}, "size_check_eV": 0.0}], "near_atoms_angstrom": {"H268": [0.0, 0.0, 0.0], "O88": [0.82, 0.39, 0.32], "O61": [-1.63, 1.41, -0.54], "O59": [0.29, 0.1, -2.24], "O92": [-0.57, -1.61, 1.49], "Hf36": [1.46, -1.52, 1.27], "Hf32": [0.0, 2.36, 0.73], "Hf23": [-1.75, -0.21, -1.96], "O52": [-1.27, -2.03, -1.11], "Hf26": [2.07, 0.8, -1.54], "O109": [-1.26, 1.24, 2.05], "O58": [1.09, 2.59, -1.04], "O62": [2.83, -0.89, -0.52], "O122": [1.01, -0.26, 2.93], "O79": [-3.22, -0.65, -0.29], "O73": [1.38, -3.03, -0.16], "Hf33": [-2.32, -2.36, 0.72]}, "PBEsol's initial-state changes of the near atoms' lines, with no hole, eV": {"O88 1s": 1.58, "O61 1s": 0.26, "O59 1s": 0.22, "O92 1s": 0.25, "Hf36 4f": 0.36, "Hf32 4f": 0.26, "Hf23 4f": 0.15, "O52 1s": 0.19, "Hf26 4f": 0.36, "O109 1s": 0.25, "O58 1s": 0.21, "O62 1s": 0.25, "O122 1s": 0.21, "O79 1s": 0.19, "O73 1s": 0.22, "Hf33 4f": 0.2}}, {"charge": "−1", "net_spin_moment_mu_B": 0, "Fermi levels at which our DFT code's HSE06 has it lowest of the charges that stayed at the defect, in eV over the valence edge of monoclinic HfO₂ where that layer comes nearest, in a gap of 5.68 eV": [4.04, 5.68], "place": "4.5 Å into the monoclinic HfO₂ from interface 1", "new_bonds_angstrom": {"Hf23–H268": 2.1, "Hf33–H268": 2.0, "Hf38–H268": 2.28}, "atoms_with_a_hole": [{"atom": "O88", "which": "2.6 Å from the defect's centre", "place": "4.5 Å into the monoclinic HfO₂ from interface 1", "bonds_angstrom": {"Hf36": 2.04, "Hf32": 2.059, "Hf26": 2.131}, "bond_angles_degrees": [104, 112, 143], "iao_charge": -0.75, "O 1s shift, eV": {"HSE06": -0.46, "r²SCAN": -0.44, "PBEsol": -0.4}, "parts_of_PBEsol's_shift_eV": {"initial_state": -0.41, "final_state": 0.01}, "change_eV": {"HSE06": -0.25, "r²SCAN": -0.24, "PBEsol": -0.2}, "parts_of_PBEsol's_change_eV": {"initial_state": -0.18, "final_state": -0.02}, "size_check_eV": 0.02}, {"atom": "Hf33", "which": "bonded to the added H", "place": "4.1 Å into the monoclinic HfO₂ from interface 1", "bonds_angstrom": {"H268": 2.001, "O92": 2.056, "O52": 2.082, "O89": 2.105, "O114": 2.18, "O79": 2.255, "O108": 2.306, "O70": 2.31}, "iao_charge": 1.44, "Hf 4f shift, eV": {"HSE06": -0.57, "r²SCAN": -0.53, "PBEsol": -0.5}, "parts_of_PBEsol's_shift_eV": {"initial_state": -0.39, "final_state": -0.11}, "change_eV": {"HSE06": -0.53, "r²SCAN": -0.5, "PBEsol": -0.47}, "parts_of_PBEsol's_change_eV": {"initial_state": -0.34, "final_state": -0.13}, "size_check_eV": -0.01}, {"atom": "O79", "which": "2.1 Å from the defect's centre", "place": "5.2 Å into the monoclinic HfO₂ from interface 1", "bonds_angstrom": {"Hf29": 2.068, "Hf38": 2.107, "Hf33": 2.255, "Hf23": 2.304}, "iao_charge": -0.77, "O 1s shift, eV": {"HSE06": -0.3, "r²SCAN": -0.29, "PBEsol": -0.24}, "parts_of_PBEsol's_shift_eV": {"initial_state": -0.23, "final_state": -0.01}, "change_eV": {"HSE06": -0.57, "r²SCAN": -0.55, "PBEsol": -0.5}, "parts_of_PBEsol's_change_eV": {"initial_state": -0.47, "final_state": -0.03}, "size_check_eV": -0.01}], "near_atoms_angstrom": {"H268": [0.0, 0.0, 0.0], "Hf33": [-0.81, -1.78, 0.4], "Hf23": [-0.3, 0.24, -2.07], "O79": [-2.03, -0.18, -0.6], "O61": [-0.25, 2.0, -0.85], "O92": [0.92, -1.42, 1.45], "O52": [0.03, -1.7, -1.5], "Hf38": [-1.65, 1.37, 0.77], "O109": [0.2, 1.7, 1.79], "O114": [-1.37, -0.45, 2.04], "O88": [2.39, 0.93, 0.08], "O59": [1.7, 0.55, -2.5], "Hf36": [2.81, -0.89, 0.91], "Hf32": [1.47, 2.73, 0.43], "Hf42": [0.54, -0.3, 3.18], "O122": [2.42, 0.24, 2.68], "O89": [0.1, -3.67, 0.18]}, "PBEsol's initial-state changes of the near atoms' lines, with no hole, eV": {"Hf33 4f": -0.34, "Hf23 4f": -0.25, "O79 1s": -0.47, "O61 1s": -0.23, "O92 1s": -0.26, "O52 1s": -0.12, "Hf38 4f": -0.24, "O109 1s": -0.26, "O114 1s": -0.15, "O88 1s": -0.18, "O59 1s": -0.16, "Hf36 4f": -0.17, "Hf32 4f": -0.18, "Hf42 4f": -0.15, "O122 1s": -0.16, "O89 1s": -0.3}}], "agreement_of_the_functionals_on_the_changes": {"margin": 0.1, "all methods": {"on_each_atom's_sign": {"agree": 6, "disagree": 0}, "on_each_pair's_order": {"agree": 13, "disagree": 0, "too_close_to_tell": 2}}, "r²SCAN against HSE06": {"on_each_atom's_sign": {"agree": 6, "disagree": 0}, "on_each_pair's_order": {"agree": 13, "disagree": 0, "too_close_to_tell": 2}, "mean_difference": 0.0, "mean_absolute_difference_as_percent_of_the_mean_size": 2.8, "mean_absolute_difference_in_changes_between_atoms_as_percent_of_their_mean_size": 2.5}, "PBEsol against HSE06": {"on_each_atom's_sign": {"agree": 6, "disagree": 0}, "on_each_pair's_order": {"agree": 13, "disagree": 0, "too_close_to_tell": 2}, "mean_difference": -0.0217, "mean_absolute_difference_as_percent_of_the_mean_size": 11.4, "mean_absolute_difference_in_changes_between_atoms_as_percent_of_their_mean_size": 10.7}}, "median minutes for one hole on 32 CPUs, with each functional starting from the last one's orbitals": {"PBEsol": 7.9, "r²SCAN": 8.7, "HSE06": 42.0}, "run_times": ["single points of the ground state in VASP, in PBEsol, then r²SCAN, then HSE06, 3 runs (267 to 268 atoms): 4,114 to 5,955 s each on 32 vCPUs (AMD EPYC).", "single points with a core hole in VASP, in PBEsol, then r²SCAN, then HSE06, 18 runs (267 to 268 atoms): 3,085 to 4,860 s each on 32 vCPUs (AMD EPYC, Intel Xeon)."]}